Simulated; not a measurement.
{"material": "amorphous B₄₈N₃₉C₈H₅ at 3.013 g/cm³", "nominal_atomic_percent": {"B": 48.0, "C": 8.0, "H": 5.0, "N": 39.0}, "how_its_cells_were_made": "Learned potentials (NEPs) cooled 6 melts of about 103 atoms (starting temperature 4000 K) at 8.8 to 140 K/ps, at the stated density. Of several coolings of each, the amorphous one of lowest energy was annealed by the learned potential PET-MAD. The amorphous ones were 6 from NEP89. VASP, in r²SCAN+rVV10 without spin, then relaxed each glass's atoms at 0 K. Springs hindered gas molecules from forming while it was hot. The density is an input. So fast a quench leaves far more dangling bonds than a real film has, and the composition may really crystallise or unmix.", "cell": "Number 6 of 6. One cell's values scatter about the glass's.", "atoms_in_the_cell": {"B": 49, "C": 8, "H": 5, "N": 40}, "structure": {"method": "A learned potential's quench, last relaxed in r²SCAN+rVV10 by our DFT code.", "cubic_cell_side_angstrom": 8.691, "positions_angstrom": {"B": [[5.22, 6.88, 6.32], [1.4, 6.64, 4.39], [2.17, 3.76, 0.93], [5.98, 2.45, 0.5], [8.02, 5.8, 3.45], [5.42, 0.76, 0.16], [4.31, 3.06, 8.49], [7.39, 3.2, 3.6], [3.46, 8.45, 5.6], [6.02, 5.31, 4.41], [2.97, 4.28, 7.08], [2.3, 4.89, 3.17], [7.83, 6.81, 5.58], [2.5, 6.51, 1.38], [5.58, 7.98, 4.15], [6.91, 5.68, 7.57], [3.04, 0.72, 8.01], [6.8, 0.78, 2.45], [6.86, 4.9, 1.26], [0.23, 6.12, 0.14], [1.41, 0.94, 5.38], [8.69, 7.86, 4.5], [5.34, 2.05, 7.62], [7.51, 3.36, 7.7], [4.58, 3.87, 1.93], [7.15, 7.69, 0.62], [1.15, 1.41, 1.07], [3.62, 5.75, 5.2], [4.0, 2.36, 3.77], [1.24, 2.49, 7.44], [0.99, 3.52, 5.14], [0.61, 4.84, 7.98], [4.6, 7.73, 0.76], [5.36, 5.01, 7.03], [4.68, 7.12, 2.39], [7.51, 2.1, 6.15], [4.51, 5.39, 0.26], [6.99, 8.23, 7.32], [1.3, 2.69, 3.02], [7.36, 0.24, 4.77], [0.31, 7.88, 2.05], [0.02, 1.09, 8.4], [3.66, 6.86, 7.36], [8.36, 4.45, 5.62], [1.43, 7.81, 6.86], [5.46, 3.11, 5.37], [2.71, 0.11, 3.22], [4.05, 1.52, 1.61], [8.32, 2.43, 1.25]], "C": [[0.72, 7.04, 5.68], [3.19, 2.81, 6.27], [2.8, 6.18, 3.94], [0.66, 7.48, 8.18], [3.17, 7.2, 2.78], [0.44, 1.38, 3.23], [5.79, 6.62, 3.4], [5.96, 3.7, 4.02]], "H": [[6.71, 6.84, 2.81], [1.88, 5.89, 6.25], [5.93, 0.7, 5.98], [0.04, 4.59, 2.05], [1.01, 0.37, 6.46]], "N": [[6.93, 0.64, 6.17], [5.95, 8.14, 8.57], [0.29, 6.92, 3.31], [6.81, 6.94, 6.66], [1.7, 3.73, 3.83], [4.76, 7.96, 5.36], [8.06, 4.63, 7.14], [2.85, 5.66, 6.47], [1.14, 2.85, 1.56], [1.73, 3.87, 8.04], [8.12, 3.03, 5.0], [2.31, 5.03, 1.74], [3.71, 6.61, 0.17], [6.19, 2.88, 6.68], [7.23, 3.29, 0.49], [2.94, 8.17, 7.0], [1.77, 2.38, 6.01], [1.08, 7.13, 0.91], [3.8, 2.01, 7.41], [3.63, 3.01, 1.09], [2.5, 0.24, 4.72], [8.42, 2.21, 7.38], [7.37, 6.08, 0.35], [0.16, 0.69, 4.47], [7.82, 4.67, 2.52], [7.56, 5.54, 4.81], [7.55, 8.28, 1.85], [8.21, 8.38, 8.2], [3.91, 0.45, 0.51], [5.7, 1.46, 1.51], [4.84, 3.36, 3.16], [7.85, 1.97, 2.64], [5.36, 4.92, 1.31], [3.49, 1.34, 2.92], [4.26, 4.41, 7.86], [1.63, 1.28, 8.37], [5.06, 5.48, 5.59], [4.1, 2.67, 5.2], [1.14, 0.46, 2.31], [6.27, 0.52, 3.82]]}}, "density": {"method": "It's an input.", "g_per_cm3": 3.01}, "pressure": {"method": "The static pressure at that density, in r²SCAN+rVV10 by our DFT code.", "known_error": "It was within 1.5 GPa of VASP's in 19 films. It depends on the quench, and isn't a prediction of a deposited film's stress.", "gpa": 8.3}, "thermal_conductivity": {"method": "Calculated by the harmonic theory of Allen and Feldman, in r²SCAN+rVV10 without spin, by our plane-wave PAW DFT code. That relaxed the cell's atoms again at its volume, to 0.003 eV/Å, and found its force constants by perturbation theory, at 500 eV and the k-point (¼, ¼, ¼). They were interpolated to 4×4×4 wavevectors, with the long-ranged forces of the Born charges. A mode's diffusivity sums its couplings to the others by the heat flux, and we gave that sum's delta function a Gaussian's standard deviation of 2.6 meV, which is four spacings of the lower half of the modes. The modes have Bose–Einstein statistics, and the structure is frozen at every temperature. Anharmonicity, the long free paths of sound waves, any electrons' heat and a film's interfaces are left out.", "known_error": "It failed its check, and can read far too low. For 17 films of silicon nitride, silicon and carbon at room temperature, it gave a median 0.7 of the measured value, and 0.4 to 1.0 for eight in ten. It told them apart no better than one constant does. Hydrogenated silicon came out at a third of the measured value, and a bulk diamond-like carbon at under a tenth. Three carbon films read 0.8 to 1.5 at room temperature, and 0.4 to 0.9 at 100 K.", "cautions": ["Some of these results are doubtful; see the notes after them."], "at_300_k_w_per_m_k": 2.06, "along_x_y_and_z_at_300_k_w_per_m_k": [1.89, 1.94, 2.36], "by_temperature_w_per_m_k": {"100 K": 0.477, "150 K": 0.91, "200 K": 1.34, "250 K": 1.73, "300 K": 2.06, "400 K": 2.55, "500 K": 2.86, "600 K": 3.08}, "notes_on_the_results": {"cautions": ["In this cell, halving or doubling the Gaussian changes the value at 300 K by 13%.", "In this cell, halving or doubling the Gaussian changes the value at 100 K by 39%."]}}, "dielectric_response": {"method": "Perturbation theory in r²SCAN+rVV10 by our DFT code, on a shifted 2×2×2 mesh, with the ions' part from the harmonic modes at Γ. One soft mode can dominate that part in a cell.", "known_error": "These weren't checked against measurements, and defect levels in a quenched cell's gap can inflate them. In 16 cells the electronic constant was a median 7% above that of a method in VASP, and the static one 11%.", "electronic_dielectric_constant": 5.43, "static_dielectric_constant": 9.93, "mean_born_charges_e": {"B": 1.77, "C": -0.64, "H": 0.21, "N": -2.06}}, "run_times": ["r²SCAN+rVV10 relaxation, perturbation theory with a field and Allen–Feldman sums in our DFT code (102 atoms): 358 s on 16 vCPUs (AMD EPYC)."]}